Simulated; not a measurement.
{"material": "amorphous Sn₄₇In₂₃Ga₂₀Zn₁₀ oxide", "family": "amorphous oxide semiconductors", "design": {"base": "Sn", "second": "Ga", "second_percent": 20, "third": "Zn", "third_percent": 10, "fourth": "In", "fourth_percent": 23}, "nominal_atomic_percent": {"Ga": 7.45, "In": 8.57, "O": 62.76, "Sn": 17.5, "Zn": 3.72}, "method": "The learned potential PET-MAD-S 1.6 cooled 6 melts of about 100 atoms (starting temperature 3400 to 3900 K) at 75 to 85 K/ps, with its pressure corrected to DFT's, to 45% of their starting temperature, and then to 300 K in a few ps. r²SCAN+rVV10 then relaxed each glass's atoms and volume at 0 K. Springs kept the hot anions from pairing. So fast a quench leaves more disorder than a real glass has, and the composition may really crystallise or unmix. VASP then calculated the cells in r²SCAN+rVV10 at one k-point, without spin. A cell counts as relaxed if no force is over 0.15 eV/Å. A learned potential proposes how the ions follow a strain or a field, and directions in which it slides are pinned. That can leave one cell's modulus a fifth too high. The moduli are Voigt's averages, an upper bound. Neighbours are counted within 1.32 times the cation's usual distance to its three nearest anions, and their means are over the cations. The mean bond length averages each kind of bond's median. The formation energy is from the elements' crystals and molecules, whose runs had their own cutoff and k-meshes, with no correction. The electrons' responses are plain r²SCAN's. ε∞ is from our DFT code, by perturbation theory on a 3×3×3 mesh, with the cells as VASP had relaxed them. The ions' part of κ is VASP's, with Born charges from a finite field at one k-point. The spectrum is VASP's, of independent electrons on a 3×3×3 mesh, with the empty bands raised by HSE06's shift. Tauc's line is fitted where α is 30,000 to 200,000 per cm, and no gap is given where it ends well below the cells' lowest transitions. The index is at 633 nm, from our DFT code's ε∞, with that spectrum's dispersion.", "check_against_measurements": {"summary": "Against measurements on dense films and bulk glasses of oxides and oxynitrides, this method's mean error, and its root-mean-square error in a change, were: density 1% low and 5% (45 cases); Young's modulus 18% low and 21% (29 cases); index 1% high and 3% (34 cases); dielectric constant κ 3% low and 37% (76 cases); Tauc gap 13% low and 23% (31 cases, and 1 with no value). Over amorphous materials of all sorts, they were 1% high and 2% for 50 bond lengths, and 1% high and 13% for 53 coordination numbers. No formation energy or thermal conductivity was compared. Those cases had ε∞ from VASP's finite field at one k-point, so the index and κ with our DFT code's ε∞ haven't been compared with measurements.", "properties": {"density": {"bar": "met", "least_change_taken_as_resolved": "12%"}, "Young's modulus": {"bar": "missed, with an error in a change of 21% (23% among films), against a bar of 11% and 64% for predicting no change", "least_change_taken_as_resolved": "26%"}, "refractive index": {"bar": "missed, with an error in a change of 4.1% among films, against a bar of 3.5% and 19% for predicting no change", "least_change_taken_as_resolved": "7%"}, "dielectric constant κ": {"bar": "missed, with an error in a change of 37% (45% among films), against a bar of 15% and 90% for predicting no change", "least_change_taken_as_resolved": "57%"}, "mean bond length": {"bar": "missed, with an error in a change of 2.7% among films, against a bar of 2% and 22% for predicting no change", "least_change_taken_as_resolved": "4%"}, "mean coordination number": {"bar": "missed, with an error in a change of 13% (15% among films), against a bar of 10% and 69% for predicting no change", "least_change_taken_as_resolved": "17%"}}}, "density_g_per_cm3": {"mean": 6.275, "standard_error": 0.065, "cells": 6}, "youngs_modulus_gpa": {"mean": 120.2, "standard_error": 5.216, "cells": 5}, "refractive_index": {"mean": 2.093, "standard_error": 0.014, "cells": 4}, "static_dielectric_constant": {"mean": 13.307, "standard_error": 0.575, "cells": 4}, "tauc_gap_ev": {"mean": 2.284, "standard_error": 0.064, "cells": 4}, "mean_coordination": {"mean": 5.393, "standard_error": 0.054, "cells": 6}, "mean_bond_length_angstrom": {"mean": 2.047, "standard_error": 0.004, "cells": 6}, "formation_energy_ev_per_atom": {"mean": -1.784, "standard_error": 0.006, "cells": 6}, "reuss_lower_bound_on_youngs_modulus_gpa": 110.668, "neighbours": {"Ga": {"O": {"number": 4.644, "median_distance_angstrom": 1.898}}, "In": {"O": {"number": 5.667, "median_distance_angstrom": 2.155}}, "O": {"Ga": {"number": 0.554, "median_distance_angstrom": 1.898}, "In": {"number": 0.767, "median_distance_angstrom": 2.155}, "Sn": {"number": 1.607, "median_distance_angstrom": 2.056}, "Zn": {"number": 0.276, "median_distance_angstrom": 1.985}}, "Sn": {"O": {"number": 5.771, "median_distance_angstrom": 2.056}}, "Zn": {"O": {"number": 4.522, "median_distance_angstrom": 1.985}}}, "spectrum": {"note": "Near and below the gap it includes the defect states that so fast a quench leaves.", "photon_energy_ev": [1.3, 1.8, 2.3, 2.8, 3.3, 3.8, 4.3, 4.8, 5.3], "epsilon_2": [0.0, 0.011, 0.036, 0.138, 0.415, 0.764, 1.023, 1.243, 1.497]}, "notes_on_the_results": {"remarks": ["Cell 5 gave no elastic constants. They came out unstable, which this method's noise can cause.", "HSE06's highest filled and lowest empty levels at Γ, which may be a defect's, lie 2.39, 2.11, 2.53, 1.82 eV apart in the cells. It puts the six levels on each side of the gap 1.15 eV further apart, on average, than r²SCAN does.", "Tauc's line is fitted to the cells' mean r²SCAN spectrum of independent electrons, raised by that much, where α is 30,000 to 200,000 cm⁻¹. α first reaches 10,000 cm⁻¹ at 2.90 eV and 100,000 cm⁻¹ at 4.30 eV.", "The cells' own indices are 2.107, 2.126, 2.068, 2.069, and those cells' mean density is 6.240 g/cm³."]}, "run_times": ["r²SCAN response to a field in our DFT code, 4 runs (99 to 102 atoms): 29 to 35 s each on one H100."]}